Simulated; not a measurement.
{"formula": "AgBiCuO4", "space_group": "Imma", "property": "magnetic ordering temperature, exchange couplings and magnons", "method": {"name": "r²SCAN linear response, with a classical Monte Carlo", "program": "The DFT code and UppASD 6.0.2"}, "notes": ["These values belong to the calculated collinear order, which may well not be the real one, and another order would have others.", "The spins are turned slightly, with all the electrons free to relax, and the energy is mapped on E = −Σ J e·e over pairs of unit vectors, so a positive J favours parallel spins.", "The response leaves out the U with which the crystal was relaxed.", "The model leaves out anisotropy, which can hold a collinear order against a small gain.", "The Curie–Weiss temperature is much rougher than an ordering temperature, and can have the wrong sign where couplings compete.", "A coupling's neighbours are the number of such pairs that an atom of its first site has, on average.", "An element's sites are numbered as they come in the structure.", "The values leave out spin–orbit coupling.", "The remaining notes are on the crystal's structure and ground state.", "r²SCAN+U can choose the wrong magnetic order, or give one to a crystal that really has none."], "caution": "Some of these results are doubtful; see the notes after them.", "structure": {"cell": {"a": 5.777, "b": 6.542, "c": 10.123}, "sites": [["Ag", "4e", 0, 0.25, 0.6824], ["Bi", "4a", 0, 0, 0], ["Cu", "4c", 0.25, 0.25, 0.25], ["O", "8h", 0, 0.051, 0.2095], ["O", "8i", 0.2395, 0.25, 0.9887]], "relaxed_in": "r²SCAN+U (U = 3 eV on Cu)", "starting_structure": "a calculated one from the Alexandria database"}, "values": {"curie_temperature_K": null, "mean_field_temperature_K": null, "curie_weiss_temperature_K": 28, "model_keeps_the_order": false, "magnon_bandwidth_meV": null, "mean_spins_with_what_they_induce_μB": {"Cu": 1.0}, "chief_couplings": [{"pair": "Cu–Cu", "distance_Å": 2.89, "neighbours": 2, "J_meV": 5.36}, {"pair": "Cu–Cu", "distance_Å": 5.78, "neighbours": 2, "J_meV": -1.94}, {"pair": "Cu–Cu", "distance_Å": 6.03, "neighbours": 4, "J_meV": 0.08}, {"pair": "Cu–Cu", "distance_Å": 6.54, "neighbours": 2, "J_meV": -0.84}, {"pair": "Cu–Cu", "distance_Å": 6.68, "neighbours": 4, "J_meV": 0.31}, {"pair": "Cu–Cu", "distance_Å": 6.68, "neighbours": 4, "J_meV": 0.01}]}, "ground_state": {"method": "r²SCAN+U", "program": "dft", "energy_above_hull_meV_per_atom": 61, "magnetic_order": "ferromagnetic", "kind_of_order_is_decided_in_this_method": false}, "notes_on_the_results": {"notes": ["An oxide or a halide without a gap is often a false metal, whose couplings can be far from the real crystal's.", "In this calculation it is a metal. The moment on O1 (0.17 μB) counts as induced, and not as a spin. Induced moments are by Hirshfeld's partitioning.", "All of one atom's couplings add up to: Cu +7.25 meV. The model fades them out between 12 and 24 Å, and each sum is of the faded ones, though the chief couplings are given whole.", "Cooled in UppASD, the model ends in a spiral with a period of about 13 Å, 1.0 meV per spin below this order. That gain is 22.4% of the cooled state's energy. In that state the Cu–Cu pairs at 5.78 Å that are parallel in this order have a mean cosine of 0.00, and the Cu–Cu pairs at 6.54 Å that are parallel in this order have a mean cosine of −0.90.", "In a classical Monte Carlo (UppASD) the cooled state orders at 9.7 K, against 36 K in mean field. Since that state isn't the collinear order that was calculated, neither of its temperatures is given as a value. Couplings from small turns may not hold so far from the calculated order, so they suggest only that turning some spins would lower it. Moments this small change their size as they turn, which the model leaves out, so the temperatures may be wrong by a factor of two or more.", "The response is on a k-mesh of 600 points, with a smearing of 0.1 eV.", "A metal's distant couplings converge slowly. In our test on 142 metals of up to 16 atoms, by the force theorem, a k-mesh 1.5 times as fine, with the couplings faded out by 36 Å, changed the mean-field temperature by a median 1%. It changed those stiffnesses and magnon speeds that we would give as values by a median 3%, and one in ten by over 14%, and it reversed the order's stability against small turns in 9 of the metals.", "The remaining notes are on the crystal's structure and ground state.", "The magnetic order is undecided, since the lowest states are too close to rank with confidence.", "The crystal comes out as a metal with its U, which suits insulators: a U favours moments, and an order of charges or orbitals that would open a gap can be missed."]}, "run_times": {"this_property": ["r²SCAN single point (14 atoms, 72 k-points, spin-polarised, light settings): 20 s on 4 vCPUs (AMD EPYC).", "r²SCAN single point with exchange couplings (14 atoms, 600 k-points, spin-polarised): 9.5 min on 16 vCPUs (Intel Xeon).", "UppASD, classical Heisenberg Monte Carlo temperature scan with the model's ground state (2 spins and 614 couplings per cell, supercells of some thousands of spins): 3.3 min on 2 vCPUs (AMD EPYC).", "Together these used 2.7 vCPU-hours."]}}